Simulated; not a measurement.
{"title": "On MnCl₂(10-14), one Mn atom takes 1 CH₃CN", "sort": "ligand addition", "process": "A model of a step in thermal atomic layer etching. Materials and reagents are varied systematically, so this pair needn't be a known or workable etch.", "surface": "MnCl₂(10-14). The reacting atom is one of the top Mn atoms, chosen for its low coordination. It starts with 5 Cl as neighbours, of which no Cl is terminal.", "notation": "Each energy is that of its equation's right side less the left, so it's negative where energy is released. What isn't in square brackets is a gas.", "series": [{"series": "On chlorides, heavier halides and chlorinated surfaces, a metal atom takes 1 CH₃CN", "what_changes": "the surface", "here": "MnCl₂(10-14)"}, {"series": "On the (10-14) face of a dichloride of the CdCl₂ type, a metal atom takes 1 CH₃CN", "what_changes": "the compound", "here": "MnCl₂"}, {"series": "On MnCl₂(10-14), one Mn atom takes 1 of a neutral base", "what_changes": "the ligand", "here": "CH₃CN"}, {"series": "On MnCl₂(10-14), one Mn atom takes one CH₃CN after another", "what_changes": "their number", "here": 1}], "method": {"slab": "The slab was cut from the crystal, at r²SCAN+rVV10's lattice, as a stoichiometric and nonpolar one whose ending the learned potential PET-MAD chose. Both its sides were relaxed in r²SCAN+rVV10 before its lowest atoms were held. Its ions start in high spin, all parallel. The searches for lower electronic states keep that order, and no Hubbard U is used. For this record DFT relaxed all but the 18 held atoms of the slab's 72 (Mn₂₄Cl₄₈), in a periodic cell of 13.15 by 13.15 Å at 66° (1.58 nm²) that is 27.5 Å high.", "dft": "Plane-wave PAW DFT in our DFT code, with a cutoff of 570 eV (around which the plane waves fade out), the Γ point alone, Gaussian smearing of 0.02 eV and a dipole correction. Each gas is one molecule in a box, at the same cutoff. Structures were converged on r²SCAN+rVV10's own forces, to 0.03 eV/Å unless a doubt says otherwise, by our optimiser, in which a learned potential only chooses the next point. Each energy is then a single point with a search for lower electronic states, magnetic ones included. The values in HSE06-D3(BJ), rev-vdW-DF2, RPBE and ωB97M-V are such single points on r²SCAN+rVV10's structures, and not those methods' own minima or saddles. RPBE has no dispersion term, so can put a state that dispersion binds, as it does a large adsorbed molecule, far too high.", "search": "Each changed surface was searched with the potential PET-MAD-S 1.6, learned from r²SCAN without spin, with D3(BJ) added, in 144 to 480 relaxations from random starts, short hot dynamics, ligands placed anew and hops of anions. That potential was shown Mg in place of Mn. The lowest forms were then annealed and ranked again by a second learned potential, for further starts. Only forms in which every ligand is whole and bonded to the reacting atom, and no other metal atom has moved by over 1.6 Å, were counted. Those counts include a deeper search, from new starts and with more moves of anions, for the surface without its Mn atom and 2 Cl. The vacancy was also searched without the limit on moves, which gained 0.1 eV at most. Molecules' shapes and spins were searched with the learned potential OrbMol-v2. DFT relaxed the lowest one or few of each, and its own lowest is given. A lower form may exist.", "crystal": "The bulk crystal is MnCl₂ in the space group R-3m, relaxed in r²SCAN+rVV10, with a 7×7×7 mesh of k-points. It starts as a ferromagnet, and its largest moment in μB ends at 4.6 in HSE06-D3(BJ), 4.6 in RPBE, 4.5 in rev-vdW-DF2, 4.6 in r²SCAN+rVV10 and 4.6 in ωB97M-V."}, "known_errors": ["This sort of step hasn't been checked against measurements on surfaces.", "A search with twice the effort and another seed led DFT to a form of one of the changed surfaces over 0.1 eV lower in 11 of 46 repeated cases (by up to 1.33 eV). Those repeats were made without any deeper search. On halides, slabs with 1.5 to 2.1 times the atoms changed 12 cases' energies by 0.076 eV on average (2.1% of their mean size), and by at most 0.22. VASP, on the same structures and where it found the same total moments, changed 26 cases' energies by 0.035 eV on average (1.3% of their mean size), and by at most 0.18. A finer k-mesh changed 24 cases' energies by 0.007 eV on average (0.2% of their mean size), and by at most 0.08.", "With two or more ligands on the atom, one search alone can miss a far lower form. ", "Molecules and crystals passed our check of the changes between like cases, against measured or tabulated enthalpies, which include the vibrations that these energies lack. r²SCAN+rVV10's mean errors, with their shares of the enthalpies' mean size, were 0.17 eV (5%) for 19 sublimations of halides, 0.10 eV (9%) for 13 gaseous dimers and adducts, 0.31 eV (33%) for 9 gas reactions that each exchange two to four F for Cl (half of it from InF₃ alone) and 0.33 eV (35%) for 4 reactions that form gaseous acetylacetonates. In the first two groups its values mostly lie above the enthalpies. On r²SCAN+rVV10's structures the four shares were 4, 8, 50 and 52% in HSE06-D3(BJ); 11, 10, 39 and 46% in rev-vdW-DF2; 43, 42, 41 and 53% in RPBE; 4, 5, 35 and 24% in ωB97M-V.", "Energies are electronic ones, extrapolated to no smearing, with no zero-point, thermal or entropy terms and no spin–orbit coupling. They hold for this slab and coverage, and the slab's size wasn't varied for this case.", "These are differences between minima. No barrier was calculated, nor any decomposition of the ligands, and each gas is the one written molecule, though some would condense or form larger ones."], "values": [{"quantity": "energy to take up the last ligand", "definition": "[the starting surface] + CH₃CN → [the surface with 1 CH₃CN on its Mn atom]", "eV": {"r²SCAN+rVV10": -0.88, "HSE06-D3(BJ)": -0.83, "rev-vdW-DF2": -0.78, "RPBE": -0.34, "ωB97M-V": -0.86}, "agreement": "The 4 methods with dispersion agree on the sign, and span 0.10 eV, or 11% of r²SCAN+rVV10's value. RPBE, without dispersion, has the same sign as r²SCAN+rVV10."}, {"quantity": "energy for the atom to leave with its ligands", "definition": "[the surface with 1 CH₃CN on its Mn atom] → [the surface without its Mn atom and 2 Cl] + MnCl₂(CH₃CN)", "eV": {"r²SCAN+rVV10": 2.8, "HSE06-D3(BJ)": 2.99, "rev-vdW-DF2": 2.29, "RPBE": 0.8, "ωB97M-V": 3.07}, "agreement": "The 4 methods with dispersion agree on the sign, and span 0.78 eV, or 28% of r²SCAN+rVV10's value. RPBE, without dispersion, has the same sign as r²SCAN+rVV10."}, {"quantity": "energy for the atom to leave as its plain halide", "definition": "[the starting surface] → [the surface without its Mn atom and 2 Cl] + MnCl₂", "eV": {"r²SCAN+rVV10": 2.81, "HSE06-D3(BJ)": 3.01, "rev-vdW-DF2": 2.31, "RPBE": 1.07, "ωB97M-V": 3.09}, "agreement": "The 4 methods with dispersion agree on the sign, and span 0.78 eV, or 28% of r²SCAN+rVV10's value. RPBE, without dispersion, has the same sign as r²SCAN+rVV10."}, {"quantity": "energy of the whole removal from this site", "definition": "[the starting surface] + CH₃CN → [the surface without its Mn atom and 2 Cl] + MnCl₂(CH₃CN)", "eV": {"r²SCAN+rVV10": 1.92, "HSE06-D3(BJ)": 2.15, "rev-vdW-DF2": 1.51, "RPBE": 0.46, "ωB97M-V": 2.21}, "agreement": "The 4 methods with dispersion agree on the sign, and span 0.70 eV, or 36% of r²SCAN+rVV10's value. RPBE, without dispersion, has the same sign as r²SCAN+rVV10."}, {"quantity": "energy of the whole removal from the bulk crystal", "definition": "[one Mn atom's share of the bulk crystal] + CH₃CN → MnCl₂(CH₃CN)", "eV": {"r²SCAN+rVV10": 1.4, "HSE06-D3(BJ)": 1.55, "rev-vdW-DF2": 1.1, "RPBE": 0.26, "ωB97M-V": 1.59}, "agreement": "The 4 methods with dispersion agree on the sign, and span 0.49 eV, or 35% of r²SCAN+rVV10's value. RPBE, without dispersion, has the same sign as r²SCAN+rVV10."}], "states": {"about": "All of these are r²SCAN+rVV10's, unless a key names another method. An atom's number is its place in the cell, and a bonded neighbour is any atom within about 1.3 times the sum of the covalent radii. Atoms' moments are Hirshfeld's. A slab's gap and edges are those of the whole thin slab at its k-points, surface states and underside included, so they aren't the material's own. Where a molecule has no bound empty level, its LUMO is a state of its box. The dipole is the whole cell's, and is positive where its positive end is on top. Numbers differ from state to state. Positions are those of the reacting atom, its ligands and their bonded neighbours, or of the atoms around a vacancy, with the vacuum along +z.", "each": [{"state": "the starting surface", "formula": "Mn₂₄Cl₄₈", "bonded_neighbours_Å": {"Mn10": "Cl62 2.41, Cl61 2.41, Cl28 2.46, Cl59 2.59, Cl60 2.59"}, "bonds_that_tie_it_to_the_surface_Å": {"Mn10": [2.41, 2.41, 2.46, 2.59, 2.59]}, "bader_charges_e": {"Mn10": 1.41}, "moments_muB": {"cell": 120.0, "Mn10": 4.63, "sizes on the other Mn": "4.61 to 4.63"}, "gap_eV": {"r²SCAN+rVV10": 2.5, "HSE06-D3(BJ)": 4.2}, "band_edges_from_the_vacuum_eV": {"r²SCAN+rVV10": {"highest_filled": -6.2, "lowest_empty": -3.71}, "HSE06-D3(BJ)": {"highest_filled": -7.09, "lowest_empty": -2.89}}, "dipole_e_Å": 0.0, "positions_Å": "Mn10 12.88 0.41 13.81; Cl28 13.06 0.14 11.37; Cl59 15.41 -0.12 13.95; Cl60 12.34 -2.12 13.95; Cl61 13.61 2.65 14.31; Cl62 10.54 0.65 14.31"}, {"state": "the surface with 1 CH₃CN on its Mn atom", "formula": "Mn₂₄C₂H₃NCl₄₈", "other_starts_relaxed_by_dft_lie_higher_by_eV": [0.12], "bonded_neighbours_Å": {"Mn10": "N73 2.19, Cl62 2.43, Cl61 2.43, Cl28 2.60, Cl60 2.72, Cl59 2.73"}, "bonds_that_tie_it_to_the_surface_Å": {"Mn10": [2.43, 2.43, 2.6, 2.72, 2.73]}, "ligands'_bonds_to_metal_atoms_Å": ["CH₃CN: N73–Mn10 2.19"], "rise_from_its_starting_place_Å": 0.37, "bader_charges_e": {"Mn10": 1.46, "N73": -1.38, "sum over the ligands": 0.03}, "moments_muB": {"cell": 120.0, "Mn10": 4.61, "sizes on the other Mn": "4.60 to 4.63"}, "gap_eV": {"r²SCAN+rVV10": 2.51, "HSE06-D3(BJ)": 4.22}, "band_edges_from_the_vacuum_eV": {"r²SCAN+rVV10": {"highest_filled": -5.57, "lowest_empty": -3.06}, "HSE06-D3(BJ)": {"highest_filled": -6.46, "lowest_empty": -2.24}}, "dipole_e_Å": 0.55, "positions_Å": "Mn10 12.93 0.33 14.18; Cl28 13.06 0.13 11.59; Cl59 15.61 -0.11 13.93; Cl60 12.26 -2.30 13.93; Cl61 13.66 2.64 14.33; Cl62 10.52 0.59 14.33; N73 13.39 -0.37 16.20; C74 13.98 -1.28 16.58; C75 14.74 -2.44 16.95; H76 14.82 -2.52 18.03; H77 15.74 -2.36 16.51; H78 14.25 -3.33 16.54"}, {"state": "CH₃CN", "formula": "C₂H₃N", "bader_charges_e": {"N1": -1.26}}, {"state": "the surface without its Mn atom and 2 Cl", "formula": "Mn₂₃Cl₄₆", "bonded_neighbours_Å": {"Cl27": "Mn22 2.41, Mn23 2.41", "Cl58": "Mn21 2.30, Mn22 2.53", "Cl59": "Mn14 2.30, Mn23 2.53", "Mn22": "Cl27 2.41, Cl58 2.53, Cl52 2.53, Cl57 2.61, Cl48 2.61, Cl46 2.66", "Mn23": "Cl27 2.41, Cl59 2.53, Cl52 2.53, Cl44 2.61, Cl55 2.61, Cl50 2.66", "Mn21": "Cl58 2.30, Cl63 2.35, Cl57 2.43, Cl56 2.44", "Mn14": "Cl59 2.30, Cl60 2.35, Cl44 2.43, Cl45 2.44"}, "moments_muB": {"cell": 115.0, "sizes on the other Mn": "4.60 to 4.63"}, "gap_eV": {"r²SCAN+rVV10": 2.47, "HSE06-D3(BJ)": 4.17}, "dipole_e_Å": 0.17, "positions_Å": "Mn14 9.83 -2.12 13.86; Mn21 16.43 2.19 13.86; Mn22 15.44 -0.28 11.58; Mn23 12.49 -2.21 11.58; Cl27 13.07 0.13 11.41; Cl58 15.49 0.10 14.08; Cl59 12.12 -2.10 14.08"}, {"state": "MnCl₂(CH₃CN)", "formula": "MnC₂H₃NCl₂", "bonded_neighbours_Å": {"Mn1": "N4 2.14, Cl2 2.21, Cl3 2.21"}, "bader_charges_e": {"Mn1": 1.37, "Cl2": -0.71, "Cl3": -0.71, "N4": -1.38}, "moments_muB": {"molecule": 5.0, "Mn1": 4.61, "Cl2": 0.14, "Cl3": 0.14}, "homo_lumo_gap_eV": {"r²SCAN+rVV10": 3.12, "HSE06-D3(BJ)": 4.75}, "positions_Å": "Mn1 7.07 8.70 7.12; Cl2 5.33 9.87 6.43; Cl3 7.93 6.67 7.34; N4 8.58 10.00 7.89; C5 9.50 10.54 8.33; C6 10.65 11.20 8.88; H7 10.37 11.74 9.78; H8 11.06 11.90 8.15; H9 11.41 10.46 9.13"}, {"state": "MnCl₂", "formula": "MnCl₂", "bonded_neighbours_Å": {"Mn1": "Cl2 2.16, Cl3 2.16"}, "bader_charges_e": {"Mn1": 1.31, "Cl3": -0.66}, "moments_muB": {"molecule": 5.0, "Mn1": 4.75, "Cl2": 0.13, "Cl3": 0.13}}]}, "run_times": ["r²SCAN+rVV10 relaxation in our DFT code, with the learned potential PET-MAD choosing the steps, 5 runs (69 to 78 atoms): 179 to 809 s each on 16 vCPUs (AMD EPYC, Intel Xeon).", "r²SCAN+rVV10 single point in our DFT code, with a search for lower electronic states, 5 runs (69 to 78 atoms): 123 to 250 s each on 16 vCPUs (AMD EPYC).", "search for low forms with the learned potential PET-MAD and D3(BJ), 5 runs (69 to 78 atoms): 584 to 1,474 s each on 16 vCPUs (AMD EPYC, Intel Xeon).", "search for low forms with the learned potential PET-MAD and D3(BJ) (72 atoms): 858 s on 32 vCPUs (AMD EPYC).", "rev-vdW-DF2 single point in our DFT code, with a search for lower electronic states, 4 runs (69 to 78 atoms): 45 to 84 s each on 16 vCPUs (AMD EPYC).", "RPBE single point in our DFT code, with a search for lower electronic states, 4 runs (69 to 78 atoms): 33 to 71 s each on 16 vCPUs (AMD EPYC, Intel Xeon).", "HSE06-D3(BJ) single point in our DFT code, with a search for lower electronic states, 3 runs (69 to 72 atoms): 20 to 24 s each on one H200.", "ωB97M-V single point in our DFT code, with a search for lower electronic states, 2 runs (69 to 72 atoms): 53 to 66 s each on one H200.", "anneals by molecular dynamics, and relaxations with a learned potential, and not DFT, 3 runs (69 to 78 atoms): 85 to 120 s each on one shared H100.", "HSE06-D3(BJ) single point in our DFT code, with a search for lower electronic states (78 atoms): 531 s on 16 vCPUs (AMD EPYC).", "a run of our DFT code that needed more memory (78 atoms): 825 s on 16 vCPUs (AMD EPYC).", "ωB97M-V single point in our DFT code, with a search for lower electronic states, 2 runs (69 to 78 atoms): 55 to 72 s each on one H100.", "search for a molecule's low forms with the learned potential OrbMol-v2, 3 runs (3 to 9 atoms): 13 to 53 s each on 8 vCPUs (AMD EPYC).", "r²SCAN+rVV10 relaxation of a molecule in our DFT code, with the learned potential OrbMol-v2 choosing the steps, 3 runs (3 to 9 atoms): 18 to 204 s each on 16 vCPUs (AMD EPYC).", "r²SCAN+rVV10 single point of a molecule in our DFT code, with a search for lower electronic states, 2 runs (3 to 6 atoms): 61 to 62 s each on 8 vCPUs (AMD EPYC, Intel Xeon).", "rev-vdW-DF2 single point of a molecule in our DFT code, with a search for lower electronic states, 2 runs (3 to 6 atoms): 24 to 35 s each on 8 vCPUs (AMD EPYC).", "RPBE single point of a molecule in our DFT code, with a search for lower electronic states, 2 runs (3 to 6 atoms): 12 to 20 s each on 8 vCPUs (AMD EPYC).", "HSE06-D3(BJ) single point of a molecule in our DFT code, with a search for lower electronic states (6 atoms): 26 s on 8 vCPUs (AMD EPYC).", "a run of our DFT code that needed more memory (6 atoms): 226 s on 8 vCPUs (Intel Xeon).", "ωB97M-V single point of a molecule in our DFT code, with a search for lower electronic states, 2 runs (6 to 9 atoms): 77 to 431 s each on 16 vCPUs (AMD EPYC, Intel Xeon).", "r²SCAN+rVV10 single point of a molecule in our DFT code, with a search for lower electronic states (9 atoms): 246 s on 16 vCPUs (Intel Xeon).", "rev-vdW-DF2 single point of a molecule in our DFT code, with a search for lower electronic states (9 atoms): 53 s on 16 vCPUs (AMD EPYC).", "RPBE single point of a molecule in our DFT code, with a search for lower electronic states (9 atoms): 37 s on 16 vCPUs (Intel Xeon).", "HSE06-D3(BJ) single point of a molecule in our DFT code, with a search for lower electronic states (9 atoms): 161 s on 16 vCPUs (Intel Xeon).", "HSE06-D3(BJ) single point of a molecule in our DFT code, with a search for lower electronic states (3 atoms): 15 s on one H200.", "ωB97M-V single point of a molecule in our DFT code, with a search for lower electronic states (3 atoms): 23 s on one H200.", "r²SCAN+rVV10 single point of the bulk crystal in our DFT code, with a search for lower electronic states (3 atoms): 7 s on 16 vCPUs (AMD EPYC).", "rev-vdW-DF2 single point of the bulk crystal in our DFT code, with a search for lower electronic states (3 atoms): 6 s on 16 vCPUs (AMD EPYC).", "RPBE single point of the bulk crystal in our DFT code, with a search for lower electronic states (3 atoms): 6 s on 16 vCPUs (AMD EPYC).", "HSE06-D3(BJ) single point of the bulk crystal in our DFT code, with a search for lower electronic states (3 atoms): 14 s on one H100.", "ωB97M-V single point of the bulk crystal in our DFT code, with a search for lower electronic states (3 atoms): 23 s on one H200."]}